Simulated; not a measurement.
{"formula": "Sc4NiCu2Ag", "space_group": "R-3m", "property": "Bader charges", "method": {"name": "r²SCAN, with Bader's analysis of the density", "program": "our DFT code", "known_error": "In our tests on over 100 crystals, our DFT code's and VASP's mean charges of an element differed by 0.01 e in the median, and by about 0.3 e at most, in perchlorates, where our DFT code's match a calculation with all the electrons."}, "notes": ["A Bader charge is not an oxidation state: in a salt it's usually smaller, and in an alloy it also counts how the atoms share the space.", "Our own script averages the atoms' charges, and gives any maximum of the density on a bond between two like atoms of a non-metal or metalloid to those atoms.", "Electrons between the atoms, as in an electride, count as an atom's unless the density has a maximum there."], "values": {"mean_charges_e": {"Sc": 1.5, "Ni": -1.8, "Cu": -1.36, "Ag": -1.48}, "mean_basin_volumes_Å3": {"Sc": 11.5, "Ni": 23.2, "Cu": 21.8, "Ag": 25.7}}, "structure": {"cell": {"a": 4.614, "c": 22.567}, "sites": [["Sc", "6c", 0, 0, 0.1187], ["Sc", "6c", 0, 0, 0.3698], ["Ni", "3a", 0, 0, 0], ["Cu", "6c", 0, 0, 0.2476], ["Ag", "3b", 0, 0, 0.5]], "relaxed_in": "r²SCAN", "starting_structure": "a calculated one from the Alexandria database"}, "ground_state": {"method": "r²SCAN", "program": "our DFT code", "energy_above_hull_meV_per_atom": 13, "magnetic_order": "none"}, "run_times": {"this_property": ["Our DFT code, r²SCAN single point with Bader charges (8 atoms, 864 k-points): 25 s on 4 vCPUs (AMD EPYC)."]}}